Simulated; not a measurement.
{"formula": "MnAl2Po4", "space_group": "I-42m", "property": "relaxed structure and formation energy", "method": {"name": "r²SCAN+rVV10", "program": "our DFT code", "known_error": "On compounds with a large volume per atom in our tests, it missed measured formation enthalpies by 0.06 eV per atom and volumes by 1.7% on average."}, "notes": ["DFT took every step of the relaxation. No distortion of lower symmetry was looked for, except any that an order of spins or orbitals brings, so the crystal may be unstable against one.", "The values with spin–orbit coupling rest on a further run, with no atom moved and the spins started along c. All the others leave it out. In our tests on six compounds, our DFT code and VASP differed by 0.01 eV per atom on average in the coupling's effect on the formation energy.", "The hull is built from a list of measured and predicted phases of these elements, in the same method. Most of those were relaxed by a learned potential and then loosely by DFT, which in a few left the potential's cell as it was.", "In our tests the cohesive energies of 22 transition metals missed by 0.4 eV per atom on average, and a compound carries its elements' errors in proportion.", "Without spin–orbit coupling, which lowers free atoms of Tl, Pb, Bi and Po, the cohesive energy is too high.", "The density takes Po's mass number as 209.", "Nearly all the compounds of Po from which the hull is built are copies of like elements' compounds, so a missing competing phase is likelier than usual.", "Polonium has no stable isotope, so this crystal is radioactive.", "Its gap is called direct or indirect in the zone of the magnetic cell, which is twice as large as the crystal's primitive cell and folds its bands.", "Its two gaps alone don't show whether spin–orbit coupling has inverted the bands.", "Without spin–orbit coupling, the gap in r²SCAN+rVV10 of a compound of Pb, Bi or Po can be far wider than the real one, as it is in PbTe and Bi₂Te₃.", "With spin–orbit coupling a gap in r²SCAN+rVV10 is usually too narrow, unless the bands are inverted, so it needn't be nearer the real one than the gap without.", "r²SCAN+rVV10 can choose the wrong magnetic order, or give one to a crystal that really has none."], "values": {"formation_energy_eV_per_atom": -0.267, "energy_above_hull_meV_per_atom": 10, "cohesive_energy_eV_per_atom": 3.23, "band_gap_eV": 0.85, "gap_is_direct": false, "least_direct_gap_eV": 0.87, "density_g_per_cm3": 6.6, "volume_Å3_per_atom": 33.97, "magnetic_order": "antiferromagnetic", "kind_of_order_is_decided_in_this_method": true, "net_moment_μB_per_formula_unit": 0.0, "formation_energy_with_spin_orbit_eV_per_atom": -0.154, "band_gap_with_spin_orbit_eV": 0.35, "dimensions_of_bonding": 3, "is_polar": false, "nearest_neighbours_Å": {"Al–Po": 2.75, "Mn–Po": 2.81}, "neighbours": {"Mn": "4 Po at 2.81 Å [tetrahedron, angles 106 to 116°]", "Al": "4 Po at 2.75 Å [tetrahedron, angles 105 to 112°]", "Po": "2 Al at 2.75 Å and 1 Mn at 2.81 Å"}, "shortest_distances_of_other_pairs_Å": {"Po–Po": 3.9}, "lowest_mixture_of_other_formulas": [{"formula": "Al2Po3", "space_group": "P2_1/c", "share_of_atoms": 0.714, "formation_energy_eV_per_atom": -0.274, "structure_is_by_analogy": true}, {"formula": "MnPo", "space_group": "P6_3/mmc", "share_of_atoms": 0.286, "formation_energy_eV_per_atom": -0.277, "structure_is_by_analogy": true}], "energy_above_that_mixture_meV_per_atom": 8}, "structure": {"cell": {"a": 6.13, "c": 12.653}, "sites": [["Mn", "2a", 0, 0, 0], ["Al", "4d", 0, 0.5, 0.25], ["Po", "8i", 0.2248, 0.2248, 0.3821]], "relaxed_in": "r²SCAN+rVV10", "before_relaxation": {"source": "a guess, made by putting other elements into another crystal's structure, with its cell estimated from like compounds, by learned potentials and a fit to DFT's volumes", "space_group": "I-42m", "cell": {"a": 6.18, "c": 12.535}, "sites": [["Mn", "2a", 0, 0, 0], ["Al", "4d", 0, 0.5, 0.25], ["Po", "8i", 0.2331, 0.2331, 0.3767]]}}, "notes_on_the_results": {"notes": ["The formation energy is relative to antiferromagnetic δ-Mn (lower in r²SCAN+rVV10 than its usual form), fcc Al and simple cubic Po.", "The crystal lies 10 meV per atom above another structure of this formula, one built by analogy with a form of MnIn₂Te₄, in space group I-4. That structure has a formation energy of −0.277 eV per atom and 34.5 Å³ per atom, and is listed with 7 atoms in its primitive cell. On its own mesh of k-points, that structure's gap is 1.1 eV in r²SCAN+rVV10 (a full calculation may find another magnetic order, and a gap that differs by about 1 eV).", "The relaxed crystal is itself among the listed phases, one built by analogy with a form of MnAl₂Te₄."]}, "run_times": {"relaxation_and_ground_state": ["Our DFT code, r²SCAN+rVV10 single point, 8 runs (spin-polarised): from 24 s (7 atoms, 4×4×4 k-mesh, light settings) to 1.9 min (7 atoms, 6×6×6 k-mesh) on 4 vCPUs (Intel Xeon), summing to 7.5 min.", "Our DFT code, r²SCAN+rVV10 single point, 2 runs (14 atoms, spin-polarised): 27 s (32 k-points, light settings) and 66 s (72 k-points) on 16 vCPUs (Intel Xeon).", "Our DFT code, r²SCAN+rVV10 relaxation (7 atoms, 75 k-points, spin-polarised, 10 steps): 3.1 min on 16 vCPUs (Intel Xeon).", "Our DFT code, r²SCAN+rVV10 single point with band energies, 4 runs (14 atoms, spin-polarised): from 38 s (32 k-points, bands at 9 k-points) to 77 s (72 k-points, bands at 24 k-points) on 16 vCPUs, summing to 3.9 min.", "Our DFT code, r²SCAN+rVV10+SOC single point with band energies, 2 runs (14 atoms, 32 k-points): 5.4 min (bands at 9 k-points) and 19 min (with a search for the band edges over many further k-points) on 16 vCPUs (Intel Xeon).", "Together these used 9.3 vCPU-hours."]}}